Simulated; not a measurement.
{"formula": "Pd9In2Te", "space_group": "P4/mmm", "property": "orbital make-up of the electronic states", "method": {"name": "r²SCAN, with Löwdin's projections of the states", "program": "our DFT code", "known_error": "In our tests on 61 crystals, our DFT code and VASP agreed within 0.05 eV on a centre and 1 point on a share nine times in ten, but another choice of orbitals often changes a share by 10 to 60% of itself, and typically moves a centre by 0.1 eV, or by 0.3 for an early metal's d and 0.7 for a metal's p."}, "notes": ["Our DFT code projects the states on free atoms' orbitals, made orthogonal by Löwdin's method, and our own script averages over energy, so counts and shares are approximate.", "A shell's centre is the mean energy of the middle 80% of its filled states, over all its element's atoms, and its marks are the means around their 10% and 90% points. Its count includes its share of the bonds, so a formally empty shell has one too.", "Energies are from the Fermi level, and states are counted down to −12 eV, or −17 for In 5s, In 5p, Te 5s and Te 5p. A shell may have gaps between its marks, so its centre is a mean and needn't be a level. Weight in a distant band can pull a mark far out, and the centre too.", "Densities of states are of both spins, and are converged to about 5%, except beside narrow peaks and in dips. Those at the Fermi level are averaged over about 0.1 eV, so beside a steep edge they take in its tail.", "The rest of the states lies in shells that aren't named, such as most elements' outer s, or in no orbital, as between the atoms. Most metals' empty p shells aren't projected on, so their neighbours' counts and shares take in part of that weight.", "These states are calculated without spin–orbit coupling, which would split In 5p and Te 5p."], "structure": {"cell": {"a": 4.004, "c": 12.109}, "sites": [["Pd", "1a", 0, 0, 0], ["Pd", "2e", 0, 0.5, 0.5], ["Pd", "2g", 0, 0, 0.3325], ["Pd", "4i", 0, 0.5, 0.168], ["In", "2h", 0.5, 0.5, 0.3376], ["Te", "1c", 0.5, 0.5, 0]], "relaxed_in": "r²SCAN", "starting_structure": "a calculated one from the Alexandria database"}, "values": {"filled_shells": {"Pd 4d": {"electrons_per_atom": 9.3, "centre_eV": -2.57, "lower_mark_eV": -4.5, "upper_mark_eV": -0.8}, "In 5s": {"electrons_per_atom": 1.1, "centre_eV": -5.9, "lower_mark_eV": -7.7, "upper_mark_eV": -0.7}, "In 5p": {"electrons_per_atom": 1.9, "centre_eV": -3.63, "lower_mark_eV": -5.7, "upper_mark_eV": -1.3}, "Te 5s": {"electrons_per_atom": 1.8, "centre_eV": -12.43, "lower_mark_eV": -13.6, "upper_mark_eV": -3.1}, "Te 5p": {"electrons_per_atom": 3.7, "centre_eV": -5.49, "lower_mark_eV": -7.0, "upper_mark_eV": -1.6}}, "states_at_the_fermi_level_per_eV_per_atom": 0.48, "mean_states_per_eV_per_atom_in_ranges_from_the_fermi_level": {"−1.5 to 0 eV": 1.21, "−0.3 to 0 eV": 0.81, "0 to 0.3 eV": 0.33, "0 to 1.5 eV": 0.34}, "shares_at_the_fermi_level_percent": {"Pd 4d": 72, "Te 5p": 11, "In 5s": 4, "In 5p": 4, "Te 5s": 1, "the rest": 9}, "states_at_the_fermi_level_per_eV_per_atom_of_its_element": {"Pd 4d": 0.46, "In 5s": 0.13, "In 5p": 0.11, "Te 5s": 0.034, "Te 5p": 0.61}}, "ground_state": {"method": "r²SCAN", "program": "our DFT code", "energy_above_hull_meV_per_atom": 39, "magnetic_order": "none"}, "notes_on_the_results": {"notes": ["Within 1.5 eV of the Fermi level the density of states, per eV and atom and averaged over about 0.1 eV, is highest (2.26) at the lower end of that range. Within 1.5 eV of the Fermi level it is lowest (0.28) at the upper end of that range."]}, "run_times": {"this_property": ["Our DFT code, r²SCAN single point with density of states (12 atoms, 243 k-points, 1,536-point k-mesh for the density of states): 17 s on 16 vCPUs (AMD EPYC)."]}}